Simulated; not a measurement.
{"formula": "Zn3P2S8", "space_group": "P-4n2", "property": "relaxed structure and ground state", "method": {"name": "vdW-DF2", "program": "VASP 6.6.1", "in_general": "The crystal is relaxed with density functional theory in VASP, a plane-wave PAW code, using vdW-DF2, a nonlocal van der Waals functional, with spin. DFT starts from a learned potential's guess (PET-MAD or PET-OMat) where that lies near the starting structure, and from the starting structure too where the guess goes far. A few collinear magnetic orders are tried wherever a moment survives, and the relaxation keeps the starting symmetry unless such an order lowers it. All this is at 0 K, for perfectly ordered crystals, without zero-point energy, spin–orbit coupling or a Hubbard U. VASP gives the energies, forces and stresses, and our own optimiser moves the atoms and the cell, with the stress corrected for the finite cutoff."}, "structure": {"cell": {"a": 8.02, "c": 9.456}, "sites": [["Zn", "2a", 0, 0, 0], ["Zn", "4h", 0, 0.5, 0.0158], ["P", "4f", 0.2432, 0.2568, 0.25], ["S", "8i", 0.0208, 0.7491, 0.8589], ["S", "8i", 0.0343, 0.2356, 0.3758]], "relaxed_in": "vdW-DF2", "starting_structure": "a measured one from the Crystallography Open Database", "before_relaxation": {"space_group": "P-4n2", "cell": {"a": 7.823, "c": 9.053}, "sites": [["Zn", "2a", 0, 0, 0], ["Zn", "4h", 0, 0.5, 0.0191], ["P", "4f", 0.2446, 0.2554, 0.25], ["S", "8i", 0.0216, 0.747, 0.8615], ["S", "8i", 0.0325, 0.234, 0.374]]}}, "values": {"volume_Å3_per_atom": 23.39, "density_g_per_cm3": 2.81, "formation_energy_eV_per_atom": -0.507, "band_gap_eV": 2.03, "least_direct_gap_eV": 2.03, "magnetic_order": "none"}, "measured": ["Measured at an unlisted temperature: a = 7.823 Å and c = 9.053 Å (Jörgens et al., Zeitschrift für anorganische und allgemeine Chemie 628, 1765, 2002; COD 1531661). The relaxed volume is 9.8% larger. In the measured cell, the relaxed fractional coordinates put every atom within 0.03 Å of its measured place."], "notes_on_the_results": {"notes": ["Relaxed Zn₃P₂S₈: space group P-4n2, 26 atoms in the primitive cell, 23.39 Å³ per atom, 2.81 g/cm³", "Neighbours: Zn1 has 4 S at 2.42 Å [ZnS₄ tetrahedron]. Zn2 has 4 S (2 at 2.37 and 2 at 2.49 Å) [ZnS₄ tetrahedron, angles 103 to 129°]. P has 4 S (2 at 2.06 and 2 at 2.16 Å). S1 has 1 P at 2.16 Å and 2 Zn at 2.42 and 2.49 Å. S2 has 1 P at 2.06 Å and 1 Zn at 2.37 Å (P–S–Zn 106°).", "Formation energy: −0.507 eV per atom, from hcp Zn (space group P6_3/mmc), black P (space group Cmce; measured enthalpies usually start from red P or else from white P, which lies higher) and orthorhombic S₈ (space group Fddd).", "Magnetism: no moments survive from a start with parallel spins.", "Band gap (vdW-DF2): 2.03 eV, direct, at Γ."]}, "run_times": {"this_calculation": ["The learned potential PET-MAD, first guess at the structure, which DFT may not use (26 atoms): 10 s on 4 vCPUs (AMD EPYC).", "VASP, vdW-DF2 single point, 2 runs (26 atoms): 78 s (36 k-points) and 86 s (8 k-points, spin-polarised, light settings) on 32 vCPUs.", "The learned potential PET-OMat, finite-difference Hessian to precondition DFT's relaxation (26 atoms): 9 s on 4 vCPUs (AMD EPYC).", "VASP, vdW-DF2 relaxation (26 atoms, 8 k-points, 4 steps): 3.3 min on 32 vCPUs (AMD EPYC).", "VASP, vdW-DF2 single point with band energies (26 atoms, 3×3×3 k-mesh, bands at 57 k-points): 3.3 min on 32 vCPUs (AMD EPYC).", "Together these used 5.0 vCPU-hours."]}}